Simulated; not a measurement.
{"series": "Cr adatoms on faces of Mo", "what_changes": "the face", "about": "These values are gathered from the members' own records, and the series may have further members that aren't given here. A pair of members is compared in the methods that have both. The methods disagree on it if two put it in opposite orders, each by more than any stated margin, and it's otherwise too close to tell if one is within that margin. Signs are counted likewise. A percentage is null where the mean size is within the margin. Agreement between methods doesn't show that they're right.", "quantities": [{"quantity": "barrier for hopping, in the easiest direction, in eV", "methods_and_checks": ["Plane-wave PAW in the DFT code. Sites and paths were searched on a learned potential that was corrected to each member's first method, and were converged in every semilocal one, while any hybrid's values are single points. A barrier for hopping is the highest saddle on the lowest route that was found from the adatom's lowest site to a copy of it, less that site's energy. On flat faces, mostly of metals, r²SCAN+rVV10's barriers have a median error of 26% against 87 measurements, which misses our mark of 20%."], "members": [{"member": "Mo(100)", "note": "Its own record lists a doubt.", "PBEsol": 1.006, "RPBE": 0.905}, {"member": "Mo(110)", "note": "Its own record lists a doubt.", "r²SCAN+rVV10": 0.305, "PBEsol": 0.393, "RPBE": 0.323}, {"member": "Mo(211)", "note": "Its own record lists a doubt.", "r²SCAN+rVV10": 0.281, "PBEsol": 0.379, "RPBE": 0.299}], "agreement": {"margin": 0.02, "all methods": {"on_each_member's_sign": {"agree": 3, "disagree": 0}, "on_each_pair's_order": {"agree": 2, "disagree": 0, "too_close_to_tell": 1}}, "RPBE against PBEsol": {"on_each_member's_sign": {"agree": 3, "disagree": 0}, "on_each_pair's_order": {"agree": 2, "disagree": 0, "too_close_to_tell": 1}, "mean_difference": -0.0837, "mean_absolute_difference_as_percent_of_the_mean_size": 14.1, "mean_absolute_difference_in_changes_between_members_as_percent_of_their_mean_size": 4.9}, "r²SCAN+rVV10 against PBEsol": {"on_each_member's_sign": {"agree": 2, "disagree": 0}, "on_each_pair's_order": {"agree": 0, "disagree": 0, "too_close_to_tell": 1}, "mean_difference": -0.093, "mean_absolute_difference_as_percent_of_the_mean_size": 24.1, "mean_absolute_difference_in_changes_between_members_as_percent_of_their_mean_size": null}}}, {"quantity": "barrier for exchange with a surface atom, in eV", "methods_and_checks": ["Plane-wave PAW in the DFT code. Sites and paths were searched on a learned potential that was corrected to each member's first method, and were converged in every semilocal one, while any hybrid's values are single points. In an exchange the adatom takes a surface atom's place, and that atom becomes the adatom. On flat faces, mostly of metals, r²SCAN+rVV10's barriers have a median error of 26% against 87 measurements, which misses our mark of 20%."], "members": [{"member": "Mo(100)", "note": "Its own record lists a doubt.", "PBEsol": 1.316, "RPBE": 1.306}, {"member": "Mo(211)", "note": "Its own record lists a doubt.", "PBEsol": 1.176, "RPBE": 1.364}], "agreement": {"margin": 0.02, "RPBE against PBEsol": {"on_each_member's_sign": {"agree": 2, "disagree": 0}, "on_each_pair's_order": {"agree": 0, "disagree": 1}, "mean_difference": 0.089, "mean_absolute_difference_as_percent_of_the_mean_size": 7.9, "mean_absolute_difference_in_changes_between_members_as_percent_of_their_mean_size": 141.4}}}, {"quantity": "adsorption energy, in eV", "methods_and_checks": ["Plane-wave PAW in the DFT code. Sites and paths were searched on a learned potential that was corrected to each member's first method, and were converged in every semilocal one, while any hybrid's values are single points. An adsorption energy is from the clean slab and the free atom, and is negative where the atom binds. Against 26 measured adsorption energies of metal atoms, nearly all on metals, r²SCAN+rVV10's median error is 26% (0.53 eV; always guessing the measured median gives 15%), and it binds too strongly in 21. That misses our mark of 10%."], "members": [{"member": "Mo(100)", "note": "Its own record lists a doubt.", "PBEsol": -4.298, "r²SCAN+rVV10": -3.239, "RPBE": -3.079}, {"member": "Mo(110)", "note": "Its own record lists a doubt.", "r²SCAN+rVV10": -3.038, "PBEsol": -3.441, "RPBE": -2.689}, {"member": "Mo(211)", "note": "Its own record lists a doubt.", "r²SCAN+rVV10": -3.391, "PBEsol": -3.831, "RPBE": -2.988}], "agreement": {"margin": 0.02, "all methods": {"on_each_member's_sign": {"agree": 3, "disagree": 0}, "on_each_pair's_order": {"agree": 2, "disagree": 1}}, "r²SCAN+rVV10 against PBEsol": {"on_each_member's_sign": {"agree": 3, "disagree": 0}, "on_each_pair's_order": {"agree": 2, "disagree": 1}, "mean_difference": 0.634, "mean_absolute_difference_as_percent_of_the_mean_size": 16.4, "mean_absolute_difference_in_changes_between_members_as_percent_of_their_mean_size": 76.5}, "RPBE against PBEsol": {"on_each_member's_sign": {"agree": 3, "disagree": 0}, "on_each_pair's_order": {"agree": 3, "disagree": 0}, "mean_difference": 0.938, "mean_absolute_difference_as_percent_of_the_mean_size": 24.3, "mean_absolute_difference_in_changes_between_members_as_percent_of_their_mean_size": 54.5}}}]}